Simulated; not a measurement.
{"formula": "BiCuZrS4", "space_group": "Imma", "property": "lattice thermal conductivity", "of": {"temperature_K": 600}, "method": {"name": "the phonons' Boltzmann equation with three-phonon, four-phonon and isotope scattering, and wave-like tunnelling between branches, on forces from r²SCAN", "program": "The DFT code, phono3py 4.13 and FourPhonon 1.3, with our own scripts for the force constants", "known_error": "In our tests near 300 K, some in PBEsol, crystals that were too anharmonic for this method or had imaginary modes came out at 0.3 to 4 times the measured value."}, "notes": ["The crystal is taken as perfectly ordered, and any mixing of its elements on one kind of site, as in a solid solution, would usually lower the conductivity, and greatly if their masses differ widely.", "Wavevectors q are in the reciprocal axes of the conventional cell.", "The vibrations are calculated without spin–orbit coupling, which can shift them with such heavy atoms.", "The remaining notes are on the crystal's structure and ground state.", "r²SCAN puts Cu's and Ag's filled d levels too high, so such a compound's gap is typically 0.6 to 1.1 eV too narrow, and can close."], "caution": "Some of these results are doubtful; see the notes after them.", "values": {"conductivity_W_per_m_K": null}, "structure": {"cell": {"a": 7.525, "b": 7.606, "c": 10.916}, "sites": [["Bi", "4a", 0, 0, 0], ["Cu", "4e", 0, 0.25, 0.6227], ["Zr", "4c", 0.25, 0.25, 0.25], ["S", "8h", 0, 0.0115, 0.2551], ["S", "8i", 0.2327, 0.25, 0.4845]], "relaxed_in": "r²SCAN", "starting_structure": "a calculated one from the Alexandria database"}, "ground_state": {"method": "r²SCAN", "program": "dft", "energy_above_hull_meV_per_atom": 17, "magnetic_order": "none"}, "notes_on_the_results": {"notes": ["The conductivity isn't settled, since at 600 K the calculated widths of its phonons are on average 11.5% of their frequencies, and we trust this perturbation theory only up to 8%. Without four-phonon scattering, whose calculated rates are unsure once they are so high, the mean width would be 7.6%. The fitted force constants give no imaginary phonon.", "The solution itself came to 1.21 W/(m K), as a mean over directions. That and the figures below may be far off, and count as no values. In our tests, crystals that were too anharmonic mostly came out at 0.4 to 0.9 times their measured conductivities, but CuI at 4 times. The force constants were fitted to the forces in 100 randomly displaced supercells, with Born charges found by perturbation theory with r²SCAN.", "By direction, the solution came to 1.32 W/(m K) along a, 1.07 along b and 1.24 along c.", "The heat capacity is 1.82 MJ/(m³ K). In displacements as large as classical thermal motion's, the cubic forces are 27% of the harmonic ones. The strongest bonds set that figure, which says little of a loosely held atom. Over all the modes, most of which carry little heat, the phonons' widths are on average 11.5% of their frequencies, and would be 7.6% without four-phonon scattering. Four-phonon collisions make 19% of the scattering of those that carry the heat.", "Half of the heat is carried by phonons below 29 cm⁻¹, and nine tenths below 94, in a spectrum that reaches 339. Half is carried by free paths of over 34 nm, in modes that hold 0.31% of the heat capacity. Half is carried by phonons that are faster than 2.1 km/s, and half by those that live longer than 14 ps. These medians follow whichever modes still carry the heat, so more scattering can raise them.", "By frequency, in steps of 20 cm⁻¹ from zero, the shares of the heat are 29, 42, 17, 2, 1, 2, 1, 1 and 2%, with 4% above 180. By branch, counted from the lowest at each wavevector, the first 6 carry 32, 40, 12, 2, 3 and 0%, and the other 36 together 11%.", "These are the 8 modes with the largest shares of the heat on this mesh of 490 wavevectors, each with its number of equivalent wavevectors, its frequency, speed and lifetime, and their joint share: branch 2 at q = (0, 0, 1/5), ×2, 16 cm⁻¹, 2.5 km/s, 78 ps, 5.4%; branch 2 at q = (1/7, 0, 0), ×2, 17 cm⁻¹, 2.6 km/s, 70 ps, 5.2%; branch 1 at q = (0, 1/7, 0), ×2, 13 cm⁻¹, 2.1 km/s, 83 ps, 4.0%; branch 1 at q = (1/7, 0, 0), ×2, 14 cm⁻¹, 2.1 km/s, 77 ps, 3.7%; branch 2 at q = (1/7, 0, 1/5), ×4, 23 cm⁻¹, 2.3 km/s, 34 ps, 3.4%; branch 2 at q = (0, 1/7, 1/5), ×4, 20 cm⁻¹, 2.1 km/s, 36 ps, 3.0%; branch 2 at q = (1/7, 1/7, 0), ×4, 23 cm⁻¹, 2.3 km/s, 28 ps, 2.9%; branch 2 at q = (0, 1/7, 0), ×2, 16 cm⁻¹, 2.5 km/s, 41 ps, 2.9%. The modes nearest Γ also stand for the longer waves that the mesh misses, so their shares, and those of the lowest frequencies, depend on the mesh. The four-phonon rates are sampled at random, so the lifetime and share of a mode that is scattered mostly that way can be far off.", "It would be 20% higher without four-phonon scattering, the same with one isotope of each element, and the same by relaxation times, which treat every collision as resisting the flow. Tunnelling between modes gives 25% of it, or 0.30 W/(m K), which is left out of the shares of the heat above. Our own correction for the longest sound waves, which phono3py's mesh samples poorly, gives 15% of the conductivity. In grains of 100 nm, whose walls scatter every phonon, it is 0.92 W/(m K), or 76% as much. That includes 0.30 W/(m K) of tunnelling, which was calculated again with the walls' scattering added to the modes' widths. Of the heat in those grains, tunnelling aside, half is carried below 36 cm⁻¹ and nine tenths below 139, and the lowest three branches carry 76%. With tunnelling, the conductivity within such a grain is 0.99 W/(m K) along a, 0.84 along b and 0.93 along c. Tunnelling isn't calculated again for the mean values without four-phonon scattering and with one isotope of each element, but is held at 0.30 W/(m K).", "By the fitted force constants, the lowest optical mode at Γ is 41 cm⁻¹, moving the atoms mostly along a, with 86% of its kinetic energy on Bi; and the lowest mode of the waves that double the cell, at q = (1/2, 0, 1/2), is 35 cm⁻¹, moving the atoms mostly along b, with 86% of its kinetic energy on Bi and 11% on S. Under 40 cm⁻¹ the fit can be off by tens of cm⁻¹, and can hide a weak instability. A mode can be low because its atoms are heavy, so these shares needn't show which atom is held most loosely.", "At 600 K its phonons are strongly damped. Heat then also shifts their frequencies, which is left out, and can change the value by a third or more.", "A separate calculation of its harmonic spectrum, by frozen waves, found no imaginary mode at its own wavevectors."]}, "run_times": {"this_property": ["Drawing of randomly displaced supercells: 2 s on 4 vCPUs (AMD EPYC).", "r²SCAN single point, 104 runs: from 9 s (42 atoms, 9 k-points) to 34 s (70 atoms, 12 k-points) on 16 vCPUs (AMD EPYC), summing to 32 min.", "r²SCAN DFPT permittivity and Born charges with their ground state (14 atoms, 5×5×5 k-mesh, further k-points of its own for the field's response): 58 s on 16 vCPUs (AMD EPYC).", "phono3py and FourPhonon, phonon Boltzmann transport with three-phonon scattering and randomly sampled four-phonon processes, after a fit of force constants to given forces (14 atoms, 490 three-phonon q-points): 5.6 min on 16 vCPUs (AMD EPYC).", "Together these used 10 vCPU-hours."]}}